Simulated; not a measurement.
{"guest": "Mg", "face": "NiAl(100)", "about": "Mg in place of Al, from the face inwards. That bears on whether it gathers at the face of a growing film of NiAl, or is buried in it. The face was cut from the crystal with a = 2.88 Å, with Al outermost.", "method": "Plane-wave PAW DFT in VASP 6.6.1, with its usual datasets at 450 eV. rev-vdW-DF2 made the structures, from the proposals of the learned potential PET-MAD. RPBE, BEEF-vdW and r²SCAN+rVV10 are single points on those, with all lengths scaled to each one's own lattice. The face is an ideal one, in a small cell with no other defect, and energies are electronic unless they say otherwise. The slab is Al40Ni32, 11.5 Å thick with its lowest 24 atoms held, in a cell of 0.66 nm² by 25 Å. Its k-mesh is 3×3 for structures and 4×4 shifted for energies, which are extrapolated from a Gaussian smearing of 0.2 eV, and have a dipole correction. The slab's runs have no spin, and each state was tested for a magnet from one start in rev-vdW-DF2. Against rev-vdW-DF2's, lengths are +1.3% in RPBE, +0.7% in BEEF-vdW, -0.7% in r²SCAN+rVV10. The guest is counted from solid Mg, and the atom that it replaces from solid Al, which needn't be in equilibrium with this compound.", "search": "One Al atom was replaced in each of 3 of its planes. At each site, PET-MAD relaxed 32 starts up to 1.5 Å off the site, and DFT the lowest one or two that stayed within 2.4 Å of it and left the other atoms on theirs. Any structure in which whole planes of the film had slid was set aside, even if lower, since these values are for the unfaulted film. The guest may be lower between the atoms, on top of the face, or where a neighbour has filled the site, none of which is sought here, and nor is any barrier.", "known_errors": ["Our check against measurements, mostly quoted ones, had only lone atoms in pure metals, with no halogen and only two on a lattice site. It added the interstitials' zero-point energies. For the deepest H's energy against the enthalpy of solution in the bulk, in 14 cases (H), rev-vdW-DF2 was off by a mean 0.11 eV (24% of their mean size), and by 21% in the changes between them, which met our mark. The first figure is 42% in RPBE, 52% in BEEF-vdW and 23% in r²SCAN+rVV10. For the face's state against the deepest, beside the enthalpy of segregation, in 15 cases (C, S, Si and H), rev-vdW-DF2 was off by a mean 0.29 eV (23% of their mean size), and by 56% in the changes between them, which missed our mark. The first figure is 25% in RPBE, 25% in BEEF-vdW and 30% in r²SCAN+rVV10. Those on a lattice site were off by 0.70 eV (50%) and 0.75 eV (79%), against measurements that we had marked beforehand as weak.", "In random samples, the differences between a case's states and tops moved by a mean 0.01 eV (1% of their mean size) and at most 0.10 eV, in 174 cases, with two more k-points each way in rev-vdW-DF2. Lone atoms' formation energies then moved by a mean 0.01 eV (1% of their mean size) and at most 0.14 eV, in 171 cases. The Bader charges' grid wasn't tested.", "Our DFT code, a second code with its own datasets, differed on the energies between states and tops by a mean 0.02 eV (1% of their mean size) and at most 0.14 eV, in 122 cases, and in r²SCAN+rVV10 by a mean 0.02 eV (1% of their mean size) and at most 0.15 eV, in 122 cases. It didn't repeat the formation energies.", "On lattice sites, a larger slab moved those differences in rev-vdW-DF2 by a mean 0.11 eV (13% of their mean size) and at most 0.53 eV, in 18 cases, and the formation energies by a mean 0.09 eV (5% of their mean size) and at most 0.59 eV, in 20 cases.", "Between the atoms, a larger slab moved those differences in rev-vdW-DF2 by a mean 0.08 eV (4% of their mean size) and at most 0.37 eV, in 9 cases, and the formation energies by a mean 0.05 eV (4% of their mean size) and at most 0.20 eV, in 9 cases.", "With three times the starts, on the same potential, 1 of 119 states and 1 of 15 tops were new or over 0.05 eV lower."], "sites": [{"site_under_the_outermost_atoms_Å": 0.0, "the_guest_lies": "in the site", "formation_energy_eV": {"rev-vdW-DF2": -0.31, "RPBE": -0.28, "BEEF-vdW": -0.31, "r²SCAN+rVV10": -0.3, "range": "0.03 eV, 10% of their mean size", "signs": "agree"}, "energy_over_that_at_5.7_Å_eV": {"rev-vdW-DF2": -1.17, "RPBE": -1.17, "BEEF-vdW": -1.2, "r²SCAN+rVV10": -1.37, "range": "0.20 eV, 16% of their mean size", "signs": "agree"}, "in_rev-vdW-DF2": {"move_off_the_site_Å": 0.33, "height_over_the_clean_face's_outermost_atoms_Å": 0.33, "nearest_neighbours_Å": {"Ni": [2.62, 2.62, 2.62, 2.62], "Al": [2.96, 2.96, 2.96, 2.96, 3.13]}, "bader_charge_e": 1.39, "largest_move_of_a_film_atom_Å": 0.07, "it_and_its_neighbours_Å": "Mg 0.00 0.00 0.33; Ni -2.04 0.00 -1.32; Ni 0.00 -2.04 -1.32; Ni 2.04 0.00 -1.32; Ni 0.00 2.04 -1.33; Al 2.08 2.08 -0.02; Al -2.08 2.08 -0.02; Al 2.08 -2.08 -0.02; Al -2.08 -2.08 -0.02; Al 0.00 0.00 -2.80"}}, {"site_under_the_outermost_atoms_Å": 2.9, "the_guest_lies": "in the site", "formation_energy_eV": {"rev-vdW-DF2": 0.67, "RPBE": 0.69, "BEEF-vdW": 0.7, "r²SCAN+rVV10": 0.86, "range": "0.19 eV, 26% of their mean size", "signs": "agree"}, "energy_over_that_at_5.7_Å_eV": {"rev-vdW-DF2": -0.19, "RPBE": -0.2, "BEEF-vdW": -0.19, "r²SCAN+rVV10": -0.21, "range": "0.02 eV, 10% of their mean size", "signs": "agree"}, "in_rev-vdW-DF2": {"move_off_the_site_Å": 0.03, "height_over_the_clean_face's_outermost_atoms_Å": -2.83, "nearest_neighbours_Å": {"Ni": [2.57, 2.57, 2.57, 2.57, 2.62, 2.62, 2.62, 2.62], "Al": [2.81, 2.86, 2.86, 2.86, 2.86, 2.88]}, "bader_charge_e": 1.51, "largest_move_of_a_film_atom_Å": 0.13, "it_and_its_neighbours_Å": "Mg 0.00 0.00 -2.83; Ni 2.09 0.00 -4.33; Ni 0.00 -2.09 -4.33; Ni -2.09 0.00 -4.33; Ni 0.00 2.09 -4.33; Ni -2.10 0.00 -1.26; Ni 0.00 2.10 -1.25; Ni 0.00 -2.10 -1.26; Ni 2.10 0.00 -1.26; Al 0.00 0.00 -0.01; Al 2.02 -2.02 -2.83; Al 2.02 2.02 -2.84; Al -2.02 -2.02 -2.83; Al -2.02 2.02 -2.83; Al 0.00 0.00 -5.71"}}, {"site_under_the_outermost_atoms_Å": 5.7, "the_guest_lies": "in the site", "formation_energy_eV": {"rev-vdW-DF2": 0.86, "RPBE": 0.89, "BEEF-vdW": 0.88, "r²SCAN+rVV10": 1.07, "range": "0.21 eV, 23% of their mean size", "signs": "agree"}, "in_rev-vdW-DF2": {"move_off_the_site_Å": 0.02, "height_over_the_clean_face's_outermost_atoms_Å": -5.71, "nearest_neighbours_Å": {"Ni": [2.55, 2.55, 2.55, 2.55, 2.55, 2.55, 2.55, 2.55], "Al": [2.87, 2.87, 2.87, 2.87, 2.87, 2.9]}, "bader_charge_e": 1.5, "largest_move_of_a_film_atom_Å": 0.09, "it_and_its_neighbours_Å": "Mg 0.00 0.00 -5.71; Ni 0.00 -2.09 -7.17; Ni 2.09 0.00 -7.17; Ni -2.09 0.00 -7.17; Ni 0.00 2.09 -7.17; Ni 0.00 2.09 -4.24; Ni -2.09 0.00 -4.24; Ni 2.09 0.00 -4.24; Ni 0.00 -2.09 -4.24; Al -2.03 -2.03 -5.71; Al 2.03 -2.03 -5.71; Al 2.03 2.03 -5.71; Al -2.03 2.03 -5.71; Al 0.00 0.00 -2.84; Al 0.00 0.00 -8.60"}}], "doubts": ["Some of these results are doubtful; see the notes after them."], "notes_on_the_results": {"doubts": ["The clean slab may be a magnet, as its test with spin gave no usable energy."]}, "run_times": ["rev-vdW-DF2 single points on a crystal at several volumes in VASP, 3 runs (1 to 2 atoms): 364 to 495 s each on 16 vCPUs (AMD EPYC).", "RPBE single points on a crystal at several volumes in VASP, 3 runs (1 to 2 atoms): 19 to 32 s each on 16 vCPUs (AMD EPYC).", "BEEF-vdW single points on a crystal at several volumes in VASP, 3 runs (1 to 2 atoms): 347 to 449 s each on 16 vCPUs (AMD EPYC).", "r²SCAN+rVV10 single points on a crystal at several volumes in VASP, 3 runs (1 to 2 atoms): 86 to 168 s each on 16 vCPUs (AMD EPYC).", "a search with the learned potential PET-MAD, 4 runs (72 atoms): 48 to 76 s each on 16 vCPUs (AMD EPYC, Intel Xeon).", "rev-vdW-DF2 relaxation of a slab in VASP, with the learned potential PET-MAD choosing the steps, 5 runs (72 atoms): 341 to 664 s each on 16 vCPUs (AMD EPYC, Intel Xeon).", "rev-vdW-DF2 single point on a slab in VASP, with Bader's charges by critic2, 4 runs (72 atoms): 438 to 515 s each on 16 vCPUs (AMD EPYC, Intel Xeon).", "RPBE, BEEF-vdW and r²SCAN+rVV10 single points on a slab in VASP, 4 runs (72 atoms): 1,501 to 2,310 s each on 16 vCPUs (AMD EPYC, Intel Xeon).", "rev-vdW-DF2 test for spin in VASP, 4 runs (72 atoms): 5,121 to 10,381 s each on 16 vCPUs (AMD EPYC, Intel Xeon)."]}